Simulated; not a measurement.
{"formula": "Sr2CaPd4Zn3", "space_group": "P-4m2", "property": "Bader charges", "method": {"name": "r²SCAN, with Bader's analysis of the density", "program": "our DFT code", "known_error": "In our tests on over 100 crystals, our DFT code's and VASP's mean charges of an element differed by 0.01 e in the median, and by about 0.3 e at most, in perchlorates, where our DFT code's match a calculation with all the electrons."}, "notes": ["Sites are numbered by element in the order of the structure's list, and are given only where an element's atoms differ by 0.05 e or more.", "A Bader charge is not an oxidation state: in a salt it's usually smaller, and in an alloy it also counts how the atoms share the space.", "Our own script averages the atoms' charges, and gives any maximum of the density on a bond between two like atoms of a non-metal or metalloid to those atoms.", "Electrons between the atoms, as in an electride, count as an atom's unless the density has a maximum there."], "values": {"mean_charges_e": {"Sr": 1.39, "Ca": 1.28, "Pd": -0.98, "Zn": -0.04}, "charges_of_unlike_sites_e": {"Pd1": -0.67, "Pd2": -0.69, "Pd3": -1.29, "Zn1": -0.27, "Zn2": 0.07}, "mean_basin_volumes_Å3": {"Sr": 19.5, "Ca": 13.8, "Pd": 26.2, "Zn": 18.3}}, "structure": {"cell": {"a": 4.353, "c": 11.218}, "sites": [["Sr", "2g", 0, 0.5, 0.2745], ["Ca", "1a", 0, 0, 0], ["Pd", "1c", 0.5, 0.5, 0.5], ["Pd", "1d", 0, 0, 0.5], ["Pd", "2g", 0, 0.5, 0.8448], ["Zn", "1b", 0.5, 0.5, 0], ["Zn", "2g", 0, 0.5, 0.6172]], "relaxed_in": "r²SCAN", "starting_structure": "a calculated one from the Alexandria database"}, "ground_state": {"method": "r²SCAN", "program": "our DFT code", "energy_above_hull_meV_per_atom": 55, "magnetic_order": "none"}, "run_times": {"this_property": ["Our DFT code, r²SCAN single point with Bader charges (10 atoms, 384 k-points): 42 s on 4 vCPUs (AMD EPYC)."]}}